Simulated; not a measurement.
{"formula": "GdIr2", "space_group": "Fd-3m", "property": "magnetic moments under pressure", "method": {"name": "r²SCAN, from cells of slightly less and more volume with the shape and atoms relaxed, at 0 K", "program": "dft", "known_error": "In our tests of r²SCAN on three strongly magnetic metals, the net moment's fall with pressure was within 12% of the measured one in two of them, but three times too small in YFe₂, and in 29 crystals whose d ln m/d ln V was 1 or more, another meta-GGA found no magnetic order in half, and typically differed by a factor of two in the rest."}, "notes": ["The values leave out spin–orbit coupling.", "The remaining notes are on the crystal's structure and ground state.", "r²SCAN can choose the wrong magnetic order in a metal."], "caution": "The crystal's structure or ground state is in some doubt; see the notes after the results.", "structure": {"origin_choice": 2, "cell": {"a": 7.565}, "sites": [["Gd", "8a", 0.125, 0.125, 0.125], ["Ir", "16d", 0.5, 0.5, 0.5]], "relaxed_in": "r²SCAN", "starting_structure": "a measured one from the Crystallography Open Database"}, "values": {"log_moment_slope_with_log_volume": 0.1, "hydrostatic_bulk_modulus_GPa": 208}, "ground_state": {"method": "r²SCAN", "program": "dft", "energy_above_hull_meV_per_atom": 0, "magnetic_order": "ferromagnetic"}, "notes_on_the_results": {"notes": ["With 2% less and more volume (steps of 0.02 in ln V), and the shape and atoms relaxed, in the same magnetic order, the pressure changes by +4.36 and −3.97 GPa, which is a bulk modulus of 208 GPa.", "The integral of the spin density's size, which is 2.51 μB per atom, changes by −0.19% when squeezed and by +0.19% when stretched, so d ln m/d ln V is 0.10. The net moment changes by +0.001 and −0.001 μB per formula unit.", "The remaining notes are on the crystal's structure and ground state.", "Spin–orbit coupling takes the ground state's density of states at the Fermi level from 0.45 to 0.67 per eV per atom. So large a change may come from a sharp peak, and is then unreliable."]}, "run_times": {"this_property": ["r²SCAN relaxation in a fixed cell, 3 runs (6 atoms, 9×9×9 k-mesh, spin-polarised, 1 step): 7 to 8 s each on 16 vCPUs (AMD EPYC), summing to 22 s."]}}